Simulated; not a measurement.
{"formula": "Sc6Ru5", "space_group": "Immm", "property": "plasma frequency and Fermi velocity", "method": {"name": "r²SCAN", "program": "The DFT code and BoltzTraP2 26.3.1", "known_error": "In our tests on 28 metals, its plasma frequencies missed the measured ones by 13% in the median and were mostly too high, most of all in the magnets Fe and FeSn, at 1.7 and 2.6 times the measured."}, "notes": ["BoltzTraP2 interpolated the bands from 3306 irreducible k-points. The sums over the Fermi surface are at 300 K, without spin–orbit coupling. The plasma frequency is Drude's, unscreened. All electrons are taken to have one mean free path λ, which isn't calculated. Correlations that make electrons heavier are left out."], "values": {"plasma_frequency_eV": 4.14, "rms_fermi_velocity_1e5_m_per_s": 4.39, "resistivity_times_mean_free_path_1e-16_ohm_m2": 14.1, "lowest_plasma_frequency_eV": 3.59, "highest_plasma_frequency_eV": 4.95, "resistivity_times_mean_free_path_along_best_axis_1e-16_ohm_m2": 11.7, "resistivity_times_mean_free_path_along_worst_axis_1e-16_ohm_m2": 16.6}, "structure": {"cell": {"a": 4.531, "b": 6.384, "c": 13.453}, "sites": [["Sc", "4g", 0, 0.2464, 0], ["Sc", "8l", 0, 0.2516, 0.3326], ["Ru", "2b", 0, 0.5, 0.5], ["Ru", "4i", 0, 0, 0.1644], ["Ru", "4j", 0.5, 0, 0.3312]], "relaxed_in": "r²SCAN", "starting_structure": "a calculated one from the Alexandria database"}, "ground_state": {"method": "r²SCAN", "program": "dft", "energy_above_hull_meV_per_atom": 67, "magnetic_order": "none"}, "notes_on_the_results": {"notes": ["The plasma frequency is 4.95 eV along b, 3.77 along a and 3.59 along c, with a root mean square of 4.14. On their own k-mesh, these sums have 0.60 states per eV and atom at the Fermi level.", "The resistivity times λ is 11.7 × 10⁻¹⁶ Ω m² along b, 14.9 along a and 16.6 along c, with a harmonic mean of 14.1."]}, "run_times": {"this_property": ["r²SCAN single point with band energies, 11 runs (11 atoms, 240 k-points): from 12 s (bands at 77 k-points) to 34 s (bands at 1,102 k-points) on 16 vCPUs (AMD EPYC), summing to 4.2 min.", "BoltzTraP2, band interpolation and Boltzmann transport, 4 runs (11 atoms, 9 bands): from 4 s (77 irreducible k-points) to 8 s (1,178 irreducible k-points) on 4 vCPUs (Intel Xeon), summing to 22 s.", "BoltzTraP2, band interpolation and Boltzmann transport (11 atoms, 9 bands, 3,306 irreducible k-points): 39 s on 32 vCPUs (AMD EPYC).", "Together these used 89 vCPU-minutes."]}}